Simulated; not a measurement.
{"formula": "Ce3Ga", "space_group": "Pm-3m", "property": "phonon spectrum", "method": {"name": "harmonic phonons by finite displacements in r²SCAN", "program": "Our DFT code for the forces and phonopy 4.13 for the interpolation, with our own scripts for the force constants and sums", "known_error": "In our tests of r²SCAN, 11 of 136 crystals with a measured structure had an imaginary mode, and in 7 crystals whose lowest mode was at 20i to 73i cm⁻¹, VASP's lay within 9 cm⁻¹ of it."}, "notes": ["The force constants are from frozen waves at 6 distinct wavevectors, on a superlattice that is at least 16 Å across. The softest waves were calculated again with more k-points.", "The electrons are smeared by 0.15 eV, which weakens any anomaly that comes from the Fermi surface.", "The zone's boundary is listed only where a wave doubles the cell.", "The k-points can move a metal's low modes far: in our tests a denser mesh raised one by half in one metal, and made a large imaginary one real in another.", "The spectrum is that of this magnetic state, and weak moments that the real metal lacks could hide an instability.", "The dispersion's lines are in the reciprocal axes of the conventional cell, and run from Γ up to the wave that doubles the primitive cell. A point with * is interpolated, which is least sure for the lowest branches, and can make a real mode imaginary.", "A negative frequency is an imaginary one.", "The remaining notes are on the crystal's structure and ground state.", "r²SCAN leaves the 4f electron of trivalent Ce at the Fermi level, which can make an insulator a metal. A partly filled 4f shell has several states in r²SCAN, and a calculation can end in one that is up to 0.1 eV per atom above the lowest.", "r²SCAN can give a metal moments that are too large, or that the real one lacks, and can choose the wrong order."], "caution": "Some of these results are doubtful; see the notes after them.", "structure": {"cell": {"a": 4.7}, "sites": [["Ce", "3c", 0, 0.5, 0.5], ["Ga", "1a", 0, 0, 0]], "relaxed_in": "r²SCAN", "starting_structure": "a calculated one from the Materials Project"}, "values": {"has_imaginary_modes": true, "most_imaginary_frequency_cm-1": -26, "most_imaginary_at": "R", "highest_frequency_cm-1": 131, "optical_frequencies_at_gamma_cm-1": [67, 67, 67, 86, 86, 86, 123, 123, 123], "frequencies_at_zone_boundary_cm-1": {"R": [-26, -26, 67, 67, 67, 86, 86, 86, 110, 125, 125, 125], "M": [31, 63, 73, 73, 76, 85, 85, 86, 86, 125, 128, 128], "X": [60, 60, 63, 63, 71, 78, 87, 91, 91, 128, 128, 131]}, "dispersion_cm-1": {"(ζ, 0, 0)": {"ζ = 0": [0, 0, 0, 67, 67, 67, 86, 86, 86, 122, 122, 122], "ζ = 1/8*": [20, 20, 27, 67, 68, 68, 88, 88, 89, 123, 123, 124], "ζ = 1/4*": [37, 37, 51, 68, 70, 70, 91, 91, 93, 124, 124, 127], "ζ = 3/8*": [51, 51, 68, 68, 69, 70, 92, 92, 92, 126, 126, 130], "ζ = 1/2": [60, 60, 63, 63, 71, 78, 87, 91, 91, 128, 128, 131]}, "(ζ, ζ, 0)": {"ζ = 0": [0, 0, 0, 67, 67, 67, 86, 86, 86, 122, 122, 122], "ζ = 1/8*": [21, 28, 41, 68, 69, 70, 86, 89, 94, 123, 123, 125], "ζ = 1/4": [37, 51, 66, 70, 71, 77, 78, 91, 101, 125, 126, 128], "ζ = 3/8*": [39, 63, 68, 69, 73, 83, 84, 88, 95, 125, 128, 129], "ζ = 1/2": [31, 63, 73, 73, 76, 85, 85, 86, 86, 125, 128, 128]}, "(ζ, ζ, ζ)": {"ζ = 0": [0, 0, 0, 67, 67, 67, 86, 86, 86, 122, 122, 122], "ζ = 1/8*": [28, 28, 50, 69, 69, 70, 87, 87, 98, 124, 124, 125], "ζ = 1/4*": [45, 45, 72, 72, 72, 78, 78, 82, 105, 126, 126, 128], "ζ = 3/8*": [27, 27, 69, 69, 69, 81, 81, 92, 104, 125, 125, 125], "ζ = 1/2": [-26, -26, 67, 67, 67, 86, 86, 86, 110, 125, 125, 125]}}, "density_of_states": {"bin_width_cm-1": 10, "percent_of_modes": [0, 1, 1, 3, 5, 5, 17, 17, 14, 9, 3, 0, 25, 0], "percent_imaginary": 0.3}, "mean_frequency_cm-1": null, "zero_point_energy_meV_per_atom": null, "vibrational_entropy_J_per_K_mol_atoms": null, "isochoric_heat_capacity_J_per_K_mol_atoms": null}, "ground_state": {"method": "r²SCAN", "program": "our DFT code", "energy_above_hull_meV_per_atom": 3, "magnetic_order": "ferromagnetic"}, "notes_on_the_results": {"notes": ["There are imaginary modes at 1 of the 6 wavevectors that were calculated. The lowest calculated mode is 26i cm⁻¹ at R. It has 100% of its kinetic energy on Ce. Ce moves furthest. So in r²SCAN the crystal would distort at 0 K, but that functional can invent such a mode in a magnetic metal. In our test it gave a stable ferromagnet (hcp Co) a mode of about 250i cm⁻¹ in two codes, where PBEsol has a real one at 266 cm⁻¹.", "The sums over the modes don't count as values, since they need every mode to be real. With every imaginary mode, which is 0.3% of all, taken as a real one of the same size, the sums over the zone give a mean frequency of 85 cm⁻¹, a zero-point energy of 15.8 meV per atom, and at 298 K an entropy of 49.0 and a heat capacity of 24.6 J/(K·mol of atoms). The lowest gap in the spectrum runs from 110 to 123 cm⁻¹.", "The forces are those of its calculated ferromagnetic order at 0 K.", "The remaining notes are on the crystal's structure and ground state.", "Learned potentials relaxed some other structures of this formula and put them higher, and DFT didn't calculate them, so one may still be lower."]}, "run_times": {"this_property": ["Our DFT code, r²SCAN single point, 2 runs (4 atoms, spin-polarised): 1.7 min (12×12×12 k-mesh) and 2.6 min (3,456 k-points) on 4 vCPUs (Intel Xeon).", "Our DFT code, r²SCAN single point, 11 runs (spin-polarised): from 5.4 min (4 atoms, 12×12×12 k-mesh) to 52 min (16 atoms, 432 k-points) on 16 vCPUs (Intel Xeon), summing to 4.3 h.", "phonopy, phonon spectrum and thermal properties from given force constants (4 atoms): 1 s on 4 vCPUs (AMD EPYC).", "phonopy, phonon density of states from given force constants (4 atoms): 1 s on 4 vCPUs (AMD EPYC).", "phonopy, phonon dispersion from given force constants (4 atoms): 1 s on 4 vCPUs (AMD EPYC).", "Together these used 69 vCPU-hours."]}}